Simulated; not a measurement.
{"formula": "BiCr(SeO3)3", "space_group": "P2_12_12_1", "property": "altermagnetism and spin splitting", "method": {"name": "r²SCAN+U (U = 1 eV on Cr)", "program": "dft", "known_error": "Its classing of a given order agreed with a second analysis for all 137 antiferromagnets in our tests, and r²SCAN overstated the largest splitting by 40% in the one metal that we set against photoemission (Yang et al., arXiv:2405.12575)."}, "notes": ["These values belong to the calculated collinear order, which may well not be the real one, and another order would have others.", "In the calculated order, spins are opposed in all of the Cr–Cr pairs at 5.80 Å and in none at 6.06 Å. The real crystal's pattern can be another.", "The remaining notes are on the crystal's structure and ground state.", "In our tests on oxides, the gap in r²SCAN with a U missed measured ones by 0.5 eV on average, and was about as often too wide as too narrow.", "With spin–orbit coupling a gap in r²SCAN+U is usually too narrow, so it needn't be nearer the real one than the gap without.", "r²SCAN+U can choose the wrong magnetic order, or give one to a crystal that really has none."], "caution": "Some of these results are doubtful; see the notes after them.", "values": {"is_altermagnet": true, "largest_spin_moment_within_a_sphere_μB": 2.42, "wave_type": "d", "mean_splitting_in_the_top_1_eV_of_filled_states_eV": 0.004, "mean_splitting_in_the_bottom_1_eV_of_empty_states_eV": 0.012, "largest_splitting_in_those_filled_states_eV": 0.035, "is_clearly_below_other_sorts_of_order": false, "best_other_order_less_best_altermagnet_meV_per_magnetic_atom": 0.2}, "structure": {"cell": {"a": 7.537, "b": 8.677, "c": 12.748}, "sites": [["Bi", "4a", 0.2163, 0.2074, 0.4701], ["Cr", "4a", 0.2477, 0.775, 0.6719], ["Se", "4a", 0.0671, 0.4482, 0.6785], ["Se", "4a", 0.0741, 0.9019, 0.2238], ["Se", "4a", 0.0906, 0.4033, 0.956], ["O", "4a", 0.0373, 0.6407, 0.6724], ["O", "4a", 0.0428, 0.396, 0.5477], ["O", "4a", 0.0521, 0.0776, 0.1672], ["O", "4a", 0.0845, 0.6028, 0.9538], ["O", "4a", 0.1219, 0.3769, 0.0858], ["O", "4a", 0.1349, 0.8857, 0.5525], ["O", "4a", 0.1418, 0.3392, 0.2936], ["O", "4a", 0.1455, 0.9019, 0.7858], ["O", "4a", 0.171, 0.7903, 0.1292]], "relaxed_in": "r²SCAN+U (U = 1 eV on Cr)", "starting_structure": "a guess, made by putting other elements into another crystal's structure, and relaxing or resizing it with learned potentials"}, "ground_state": {"method": "r²SCAN+U", "program": "dft", "energy_above_hull_meV_per_atom": 0, "magnetic_order": "antiferromagnetic", "kind_of_order_is_decided_in_this_method": false}, "notes_on_the_results": {"notes": ["It is an altermagnet, of d-wave type. No translation or inversion takes one spin's atoms to the other's, but a twofold screw rotation does. So the two spins' bands are split, with a sign that changes across two surfaces through Γ. Of the orders that were searched, the best that isn't an altermagnet lies within 0.5 meV per Cr of it, which is too close to rank. That compares the best order of each sort on the structure and k-points of the search's rougher runs, and so leaves out what each gains by relaxing. An order that alternates from cell to cell is no altermagnet. For each of the 7 distinct ways to double the cell, the one that is most like this order was also run, with no atom moved from this order's own relaxed structure. The lowest of those, which alternates across the (001) planes, lies within 0.5 meV per Cr of it, which is too close to rank. The energy that is given for the best other order counts the lowest of the doubled cells too.", "The splittings leave out spin–orbit coupling, and are between each band and the same band of the other spin at its k-point. A mean splitting is over a mesh of 251 k-points that is skewed to keep off the planes where symmetry allows no splitting. The largest splitting found in the top 1 eV of the filled states is 0.035 eV, between −0.86 and −0.82 eV from the valence top, at a point near k = (0.3, 0.25, 0.31). Bands are paired in order of energy, which understates a splitting where they cross. Here k is in the reciprocal axes of the conventional cell.", "The remaining notes are on the crystal's structure and ground state.", "The magnetic order is undecided, since the lowest states are too close to rank with confidence.", "The gap depends on the order: in r²SCAN+U and on the same k-points, another state, with a net moment of 3.0 μB per formula unit, has a gap that is 0.23 eV narrower.", "The ground state's band edges weren't searched for again with spin–orbit coupling, so its gap with that may be too wide."]}, "run_times": {"this_property": ["r²SCAN+U single point with band energies (56 atoms, 48 k-points, bands at 125 k-points, spin-polarised): 16 min on 16 vCPUs (Intel Xeon).", "r²SCAN+U single point, 8 runs (spin-polarised): from 2.6 min to 6.3 min (both of those: 112 atoms, 16 k-points) on 16 vCPUs (Intel Xeon), summing to 34 min.", "Together these used 13 vCPU-hours."]}}